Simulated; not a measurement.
{"formula": "AgBiSe2", "space_group": "R-3m", "property": "spin–orbit splittings at the band edges", "method": {"name": "r²SCAN with spin–orbit coupling", "program": "dft", "known_error": "In our tests on 11 semiconductors with no atom heavier than tellurium, r²SCAN's split-off energies were typically 5% under the measured ones (in Carrier and Wei, arXiv:cond-mat/0403409), while its gaps are usually too narrow, and its spin splittings have had only one test against measurement (Sakano et al., arXiv:1205.3005)."}, "notes": ["The bands, and so the gap, were made self-consistent with spin–orbit coupling, with no atom moved.", "The crystal has an inversion, which with time reversal keeps every level twofold, so no band's spins are split.", "Coordinates of k are in the reciprocal axes of the conventional cell.", "The remaining notes are on the crystal's structure and ground state.", "A measured crystal that otherwise matches it is reported with a distortion to a lower symmetry, which the calculated one lacks.", "r²SCAN puts Cu's and Ag's filled d levels too high, so such a compound's gap is typically 0.6 to 1.1 eV too narrow, and can close.", "With spin–orbit coupling a gap in r²SCAN is usually too narrow, so it needn't be nearer the real one than the gap without."], "caution": "Some of these results are doubtful; see the notes after them.", "structure": {"cell": {"a": 4.171, "c": 19.801}, "sites": [["Ag", "3a", 0, 0, 0], ["Bi", "3b", 0, 0, 0.5], ["Se", "6c", 0, 0, 0.2538]], "relaxed_in": "r²SCAN", "starting_structure": "a measured one from the Crystallography Open Database"}, "values": {"r²SCAN_gap_without_the_coupling_eV": 0.5, "r²SCAN_gap_with_the_coupling_eV": 0.23, "valence_top_at": "near k = (0.22, 0.22, 0)", "conduction_bottom_at": "zone-boundary point k = (0, 0, 1.5)", "valence_spin_splitting_meV": 0, "valence_spin_splitting_coefficient_α_eV_Å": 0, "conduction_spin_splitting_meV": 0, "conduction_spin_splitting_coefficient_α_eV_Å": 0}, "measured": ["The measured band gap is 0.6 eV, at an unstated temperature, for the crystal whose published structure has space group P-3m1 (quoted by Feng et al., Physical Review B, 2019).", "A measured gap includes the effects of vibrations and of spin–orbit coupling, which usually narrow it, and an optical one is lower again by the exciton's binding. Where the gap is indirect, a value that isn't said to be direct or indirect may be the lowest direct gap."], "ground_state": {"method": "r²SCAN", "program": "dft", "energy_above_hull_meV_per_atom": 0, "magnetic_order": "none"}, "notes_on_the_results": {"notes": ["In so narrow a gap the coupling may have inverted the bands, which this calculation doesn't check.", "Without the coupling, neither edge is a threefold level that lies clear of the other bands, so no split-off energy is given.", "The remaining notes are on the crystal's structure and ground state.", "The crystal's relaxation began in space group P-3m1 with 12 atoms in the primitive cell, and ended within 0.03 Å of the higher symmetry of space group R-3m.", "Learned potentials relaxed some other structures of this formula and put them higher, and DFT didn't calculate them, so one may still be lower."]}, "run_times": {"this_property": ["r²SCAN+SOC single point with band energies (4 atoms, 196 k-points, with a search for the band edges over many further k-points): 8 s on 16 vCPUs (AMD EPYC)."]}}